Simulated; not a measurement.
{"property": "hyperfine couplings of a paramagnetic defect, as ESR and ENDOR would see them", "host": "3C-SiC", "formula": "SiC", "defect": "B on a site of Si", "symbol": "B_Si", "charge": 0, "spin_S": "1/2", "method": "Every coupling is calculated by DFT, and not measured, in the plane-wave PAW program VASP 6.6.1 (a patched build), with the tensors as in Szász, Hornos, Marsman and Gali (Phys. Rev. B 88, 075202). Each is under its method's name: the screened hybrid HSE06; DD-PBE0, an unscreened hybrid with a share of 1/ε∞ = 0.153 of exact exchange (with ε∞ from r²SCAN in our DFT code); the meta-GGA r²SCAN; or the GGA PBEsol. With less exact exchange a trapped carrier tends to spread further. The cell has 216 sites, on r²SCAN's lattice from our DFT code, with the Γ point alone, a cutoff of 400 eV and the PAW files B, C and Si_GW. The starting structure and the spin came from an earlier search over sites, shapes and spins, in r²SCAN and HSE06 in our DFT code. HSE06 relaxed it at that spin, aiming at forces under 0.05 eV/Å. Each method was then made self-consistent at that one structure and spin, from HSE06's orbitals. The contact term includes VASP's perturbative term for the core's polarisation at B and C, which VASP finds with a GGA's potential in every method. It leaves out the frozen core's polarisation at Si. The calculation is scalar-relativistic, with no spin–orbit coupling, and so has no g shift and no orbital term. It has no vibrations either. Nuclear spins, moments and abundances are from EasySpin's table, after Stone (IAEA INDC(NDS)-0658 and 0650).", "lab_check": "For nuclei other than transition-metal guests' own, the method passed its check against 73 measured couplings of 45 centres: HSE06's median error in a coupling's size was 7%, with 65 within 30%. DD-PBE0's was 7%, r²SCAN's 10% and PBEsol's 19%. HSE06's median error in 16 measured quadrupole couplings' sizes was 8%, and 58 of 71 centres had the point group of their source's model. Signs weren't checked, and many of the measured values were read from abstracts or from others' tables. Another 8 measured centres have no finished calculation.", "known_error": "In tests in HSE06 on a few centres, the largest coupling of the atom with the most spin changed by up to 7% in a cell twice as large (5 centres, in SiC, AlN, Si₃N₄ and HfO₂), by up to 3% with a higher cutoff and finer grids (9 centres), and by under 1% when relaxed further (10). In the first two of those tests, weaker couplings changed by up to 11% and 6%. All of those were at the Γ point. For five more centres in smaller cells of InGaZnO₄, In₂O₃ and ZnO, three of them at a mean-value point, the higher cutoff and finer grids changed none by over 4%. In narrower gaps the spin reaches further, and the errors are larger: for Se⁺ in Si, in PBEsol, 512 sites on a mesh changed the nearest Si's coupling by about 20%, and a weaker one by over a factor of two. Each PAW file was tested on a few small radicals or free ions, against all-electron X2C in PySCF in the same functional, with the coupling's operator by our own code. Each isotope below has VASP's error in a for the worst test with s-like spin, and for the worst with pure p or d spin, whose a comes from polarisation alone, where there was such a test. Those errors are percentages of the all-electron HSE06 value, and a positive one lies on the side away from zero. With p or d spin, much of r²SCAN's and PBEsol's difference from HSE06 in a is this error in the core's treatment, so b and the atoms' spins compare the functionals more fairly. The field gradients weren't tested in that way. Quadrupole couplings of B, Zn, Ga, Ge and In may be somewhat off. Searching 61 defects again, with three times the random moves, found a lower state at 7 of their 183 stable charges (4%).", "definitions": "Couplings are for H = S·A·I, with the state's whole spin S, and include the sign of the isotope's magnetic moment. The isotropic part a is the contact term. The axial part b is half of the dipolar principal value of largest size, so an axial tensor has a + 2b along its axis and a − b across it. At g = 2, 28.0 MHz splits a line by 1 mT. Vzz is the electric field gradient's principal value of largest size, and η is |Vxx − Vyy|/|Vzz|. In the methods other than HSE06, b and Vzz are from the principal values whose axes lie nearest to HSE06's. An atom's spin is the net spin, in electrons, of all the space that is nearer to it than to any other atom, so a vacancy's is shared among its neighbours. The parts by angular momentum are those within its PAW sphere, which misses much of a diffuse orbital and can take in some of a neighbour's. Places are in Å from the defect's middle. They and the axes are in the Cartesian frame of the primitive cell below. A small v is a vacancy.", "notes": ["No mesh was run in this host to show the one k-point's error. In most centres in 4H-SiC a mesh moves some shell's coupling by over a tenth in PBEsol, so some here are probably as rough."], "structure_in_HSE06": {"in_words": "One B lies 0.36 Å from a 4-fold site of Si, with 3 C at 1.65 to 1.66 Å.", "atoms_as_element_x_y_z_spin": ["B 0.00 0.00 0.00 0.03", "C -0.81 -0.81 1.19 0.03", "C -0.81 1.20 -0.81 0.03", "C 1.20 -0.81 -0.81 0.03", "C 1.40 1.40 1.39 0.59"]}, "spin_on_all_atoms_by_element": {"HSE06": {"B": 0.03, "C": 0.91, "Si": 0.06}, "DD-PBE0": {"B": 0.03, "C": 0.9, "Si": 0.07}, "r²SCAN": {"B": 0.02, "C": 0.93, "Si": 0.05}, "PBEsol": {"B": 0.03, "C": 0.88, "Si": 0.09}}, "isotopes": {"¹¹B": {"I": "3/2", "γ/2π_MHz/T": 13.663, "Q_barn": 0.04059, "natural_abundance_percent": 80.1, "tests_on_radicals": {"with s-like spin": {"all_electron_a_in_HSE06_MHz": 375, "VASP's_error_percent": {"HSE06": 1, "r²SCAN": 2, "PBEsol": 4}}, "with pure p spin": {"all_electron_a_in_HSE06_MHz": -22.0, "VASP's_error_percent": {"HSE06": 99, "r²SCAN": -81, "PBEsol": 5}}, "VASP's_error_in_b_in_HSE06_percent": 2}}, "¹³C": {"I": "1/2", "γ/2π_MHz/T": 10.708, "natural_abundance_percent": 1.07, "tests_on_radicals": {"with s-like spin": {"all_electron_a_in_HSE06_MHz": 288, "VASP's_error_percent": {"HSE06": 1, "r²SCAN": 9, "PBEsol": 5}}, "with pure p spin": {"all_electron_a_in_HSE06_MHz": 83.2, "VASP's_error_percent": {"HSE06": 5, "r²SCAN": 40, "PBEsol": 19}}, "VASP's_error_in_b_in_HSE06_percent": 3}}, "²⁹Si": {"I": "1/2", "γ/2π_MHz/T": -8.465, "natural_abundance_percent": 4.6832, "tests_on_radicals": {"with s-like spin": {"all_electron_a_in_HSE06_MHz": -416, "VASP's_error_percent": {"HSE06": 1, "r²SCAN": -5, "PBEsol": 2}}, "with pure p spin": {"all_electron_a_in_HSE06_MHz": -145, "VASP's_error_percent": {"HSE06": 3, "r²SCAN": -15, "PBEsol": 8}}, "VASP's_error_in_b_in_HSE06_percent": -1}}}, "about_the_shells": "No symmetry was imposed on the runs. The approximate point group has those of the crystal's operations that keep the nearby atoms within 0.07 Å (0.2 Å in a flexible network, if its bonds match), and the main spins and their couplings within 15%, in HSE06 or on a mesh if one was run. Spins and tensors are averaged over it, since the supercell and its k-point often have less symmetry than the defect. Where they split like nuclei by more than that, the group found is too low. A shell is the nuclei of one element that lie about as far from the defect's middle and whose principal values match within about 5% of the largest, by symmetry or by chance. Its values are their mean, and its place, neighbours and axis are those of one of them. Only the defect's own atoms, those with the most spin and the most strongly coupled are given, and none that lies nearly as close to the defect's image in the next cell. The values are for one frozen structure, whose spin can be gathered on fewer atoms than ESR finds. A real centre that hops or tunnels between like distortions shows their average, and one on another of the host's sites may differ.", "approximate_point_group": "C3v", "shells": [{"nucleus": "¹¹B", "count": 1, "role": "the defect's own", "place_Å": "0.00 0.00 0.00", "from_the_nearest_atom_with_the_most_spin_Å": 2.42, "neighbours": "3 C at 1.65 to 1.66 Å", "spin_on_each_atom": {"HSE06": 0.029, "DD-PBE0": 0.028, "r²SCAN": 0.019, "PBEsol": 0.027}, "spin_in_its_sphere_in_HSE06": {"p": 0.004}, "isotropic_a_MHz": {"DD-PBE0": -0.39, "r²SCAN": -4.77}, "core's_part_of_a_in_HSE06_MHz": -0.42, "axial_b_MHz": {"HSE06": 2.19, "DD-PBE0": 2.06, "r²SCAN": 1.72, "PBEsol": 1.8}, "principal_values_in_HSE06_MHz": [-4.33, -4.33, 2.25], "axis_of_b_in_HSE06": "0.58 0.58 0.58", "quadrupole_coupling_eQVzz/h_MHz": {"HSE06": 3.84, "DD-PBE0": 3.73, "r²SCAN": 3.73, "PBEsol": 3.38}, "η_in_HSE06": 0.0}, {"nucleus": "¹³C", "count": 1, "role": "the one with the most spin in HSE06", "place_Å": "1.40 1.40 1.39", "neighbours": "3 Si at 1.86 Å", "spin_on_each_atom": {"HSE06": 0.593, "DD-PBE0": 0.559, "r²SCAN": 0.569, "PBEsol": 0.452}, "spin_in_its_sphere_in_HSE06": {"s": 0.022, "p": 0.3}, "isotropic_a_MHz": {"DD-PBE0": 73.6, "r²SCAN": 123}, "core's_part_of_a_in_HSE06_MHz": -60.3, "axial_b_MHz": {"HSE06": 52.9, "DD-PBE0": 50.5, "r²SCAN": 52.6, "PBEsol": 40.5}, "principal_values_in_HSE06_MHz": [188, 29.4, 29.4], "axis_of_b_in_HSE06": "0.58 0.58 0.58"}, {"nucleus": "²⁹Si", "count": 3, "place_Å": "0.20 2.40 2.40", "from_the_nearest_atom_with_the_most_spin_Å": 1.86, "neighbours": "4 C at 1.86 to 1.90 Å", "spin_on_each_atom": {"HSE06": 0.006, "DD-PBE0": 0.007, "r²SCAN": 0.004, "PBEsol": 0.009}, "spin_in_its_sphere_in_HSE06": {"s": -0.003, "p": -0.007, "d": 0.01}, "isotropic_a_MHz": {"DD-PBE0": 24.1, "r²SCAN": 25.9}, "axial_b_MHz": {"HSE06": 0.68, "DD-PBE0": 0.54, "r²SCAN": 0.57, "PBEsol": 0.16}, "principal_values_in_HSE06_MHz": [28.2, 26.4, 25.9], "axis_of_b_in_HSE06": "0.62 0.56 0.56"}, {"nucleus": "¹³C", "count": 3, "place_Å": "3.49 1.30 3.48", "neighbours": "4 Si at 1.89 to 1.90 Å", "spin_on_each_atom": {"HSE06": 0.043, "DD-PBE0": 0.045, "r²SCAN": 0.046, "PBEsol": 0.047}, "spin_in_its_sphere_in_HSE06": {"s": 0.003, "p": 0.025}, "isotropic_a_MHz": {"DD-PBE0": 12.9, "r²SCAN": 16.5}, "core's_part_of_a_in_HSE06_MHz": -5.04, "axial_b_MHz": {"HSE06": 4.83, "DD-PBE0": 4.98, "r²SCAN": 5.14, "PBEsol": 5.07}, "principal_values_in_HSE06_MHz": [23.8, 9.45, 9.24], "axis_of_b_in_HSE06": "0.67 0.31 0.67"}, {"nucleus": "¹³C", "count": 3, "place_Å": "-0.81 -0.81 1.19", "from_the_nearest_atom_with_the_most_spin_Å": 3.12, "neighbours": "1 B at 1.65 Å and 3 Si at 1.91 Å", "spin_on_each_atom": {"HSE06": 0.033, "DD-PBE0": 0.034, "r²SCAN": 0.035, "PBEsol": 0.036}, "spin_in_its_sphere_in_HSE06": {"s": 0.002, "p": 0.019}, "isotropic_a_MHz": {"DD-PBE0": 7.66, "r²SCAN": 11.3}, "core's_part_of_a_in_HSE06_MHz": -3.86, "axial_b_MHz": {"HSE06": 3.78, "DD-PBE0": 3.89, "r²SCAN": 4.03, "PBEsol": 3.99}, "principal_values_in_HSE06_MHz": [16.0, 4.83, 4.57], "axis_of_b_in_HSE06": "0.68 0.68 0.25"}, {"nucleus": "²⁹Si", "count": 3, "place_Å": "0.20 -1.96 -1.96", "from_the_nearest_atom_with_the_most_spin_Å": 4.9, "neighbours": "4 C at 1.88 to 1.91 Å", "spin_on_each_atom": {"HSE06": 0.009, "DD-PBE0": 0.009, "r²SCAN": 0.009, "PBEsol": 0.01}, "spin_in_its_sphere_in_HSE06": {"s": 0.001, "p": 0.006, "d": 0.002}, "isotropic_a_MHz": {"DD-PBE0": -4.11, "r²SCAN": -4.82}, "axial_b_MHz": {"HSE06": -2.29, "DD-PBE0": -2.35, "r²SCAN": -2.33, "PBEsol": -2.34}, "principal_values_in_HSE06_MHz": [-9.0, -2.18, -2.06], "axis_of_b_in_HSE06": "0.55 0.59 0.59"}, {"nucleus": "²⁹Si", "count": 3, "place_Å": "0.21 4.57 4.57", "from_the_nearest_atom_with_the_most_spin_Å": 4.65, "neighbours": "4 C at 1.89 Å", "spin_on_each_atom": {"HSE06": 0.005, "DD-PBE0": 0.005, "r²SCAN": 0.005, "PBEsol": 0.005}, "spin_in_its_sphere_in_HSE06": {"p": 0.002, "d": 0.001}, "isotropic_a_MHz": {"DD-PBE0": -2.0, "r²SCAN": -2.4}, "axial_b_MHz": {"HSE06": -1.03, "DD-PBE0": -1.04, "r²SCAN": -1.06, "PBEsol": -0.97}, "principal_values_in_HSE06_MHz": [-4.22, -1.24, -1.04], "axis_of_b_in_HSE06": "0.60 -0.56 -0.56"}, {"nucleus": "²⁹Si", "count": 3, "place_Å": "2.39 2.39 4.57", "from_the_nearest_atom_with_the_most_spin_Å": 3.47, "neighbours": "4 C at 1.89 Å", "spin_on_each_atom": {"HSE06": -0.001, "DD-PBE0": -0.001, "r²SCAN": -0.001, "PBEsol": 0.0}, "spin_in_its_sphere_in_HSE06": {"p": -0.001}, "isotropic_a_MHz": {"DD-PBE0": 2.93, "r²SCAN": 3.5}, "axial_b_MHz": {"HSE06": -0.33, "DD-PBE0": -0.3, "r²SCAN": -0.35, "PBEsol": -0.23}, "principal_values_in_HSE06_MHz": [3.39, 3.19, 2.29], "axis_of_b_in_HSE06": "0.27 0.27 0.92"}], "agreement_between_methods": {"about": "Each is against HSE06. The overlap is 1 − Σ|s − s′|/Σ(|s| + |s′|) over all atoms, and is 1 where their spins are the same. The counts and the mean are over the shells above that have a principal value of 5 MHz or more in HSE06, and the mean is of the changes' sizes, in the principal value whose axis lies nearest to that of HSE06's largest.", "DD-PBE0": {"overlap_of_the_atoms'_spins": 0.97, "shells_with_the_same_sign_of_a": "5 of 5", "same_strongest_shell": true, "mean_change_in_the_largest_principal_value_percent": 6}, "r²SCAN": {"overlap_of_the_atoms'_spins": 0.96, "shells_with_the_same_sign_of_a": "5 of 5", "same_strongest_shell": true, "mean_change_in_the_largest_principal_value_percent": 13}, "PBEsol": {"overlap_of_the_atoms'_spins": 0.86, "shells_with_the_same_sign_of_a": "5 of 5", "same_strongest_shell": true, "mean_change_in_the_largest_principal_value_percent": 19}}, "host_crystal": {"space_group": "F-43m", "primitive_cell_Å": ["2.1783 -2.1783 0.0000", "-2.1783 0.0000 -2.1783", "2.1783 2.1783 0.0000"], "supercell_matrix": [[-3, 0, 3], [-3, 0, -3], [-3, -6, -3]], "nearest_image_Å": 13.1}, "run_times": ["a rough start in PBEsol or PBEsol+U, an HSE06 relaxation, and the couplings in HSE06 and then in the three other methods, in VASP (216 atoms): 4,771 s on 16 vCPUs (AMD EPYC)."]}